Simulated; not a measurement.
{"formula": "CaZn2IrO6", "space_group": "C2/c", "property": "magnetic ordering temperature, exchange couplings and magnons", "method": {"name": "r²SCAN linear response, with a classical Monte Carlo", "program": "The DFT code and UppASD 6.0.2", "known_error": "On insulators it came within a fifth of the measured ordering temperature for 10 of 16 in our first test, but within a quarter for only 3 of 11 in a second, where it gave 0.5 to 5 times the measured one."}, "notes": ["These values belong to the calculated collinear order, which may well not be the real one, and another order would have others.", "The spins are turned slightly, with all the electrons free to relax, and the energy is mapped on E = −Σ J e·e over pairs of unit vectors, so a positive J favours parallel spins.", "The response is on a k-mesh of 128 points, with 212 empty bands and a smearing of 0.05 eV.", "The model leaves out anisotropy, which can hold a collinear order against a small gain.", "The Curie–Weiss temperature is much rougher than an ordering temperature, and can have the wrong sign where couplings compete.", "A coupling's neighbours are the number of such pairs that an atom of its first site has, on average.", "With the same couplings, quantum spins S would have mean-field and Curie–Weiss temperatures (S + 1)/S times as large as these classical ones.", "An element's sites are numbered as they come in the structure.", "The values leave out spin–orbit coupling.", "The remaining notes are on the crystal's structure and ground state.", "The magnetic orders were compared without spin–orbit coupling, which is strong on Ir, and can change which is lowest.", "r²SCAN can choose the wrong magnetic order, or give one to a crystal that really has none."], "caution": "Some of these results are doubtful; see the notes after them.", "structure": {"cell": {"a": 9.416, "b": 9.428, "c": 5.55, "beta": 96.28}, "sites": [["Ca", "4e", 0, 0.0906, 0.25], ["Zn", "8f", 0.1778, 0.4075, 0.3015], ["Ir", "4e", 0, 0.7277, 0.25], ["O", "8f", 0.1039, 0.2707, 0.0624], ["O", "8f", 0.1164, 0.1156, 0.6375], ["O", "8f", 0.1275, 0.4122, 0.6369]], "relaxed_in": "r²SCAN", "starting_structure": "a calculated one from the Alexandria database"}, "values": {"neel_temperature_K": null, "mean_field_temperature_K": null, "curie_weiss_temperature_K": -380, "model_keeps_the_order": false, "magnon_bandwidth_meV": null, "mean_spins_with_what_they_induce_μB": {"Ir": 2.7}, "chief_couplings": [{"pair": "Ir–Ir", "distance_Å": 5.11, "neighbours": 2, "spins": "opposed", "J_meV": -18.5}, {"pair": "Ir–Ir", "distance_Å": 5.21, "neighbours": 2, "spins": "opposed", "J_meV": -9.1}, {"pair": "Ir–Ir", "distance_Å": 5.55, "neighbours": 2, "spins": "parallel", "J_meV": -14.6}, {"pair": "Ir–Ir", "distance_Å": 5.74, "neighbours": 2, "spins": "opposed", "J_meV": -6.4}, {"pair": "Ir–Ir", "distance_Å": 5.84, "neighbours": 2, "spins": "opposed", "J_meV": -0.7}, {"pair": "Ir–Ir", "distance_Å": 6.66, "neighbours": 4, "spins": "parallel", "J_meV": 0.32}]}, "ground_state": {"method": "r²SCAN", "program": "dft", "energy_above_hull_meV_per_atom": 56, "magnetic_order": "antiferromagnetic"}, "notes_on_the_results": {"notes": ["In this calculation it is an insulator, with a gap of 0.46 eV. That is judged on a k-mesh, between whose points so narrow a gap may close. The moments on O1 (0.25 μB) and O3 (0.13 μB) count as induced, and not as spins.", "All of one atom's couplings add up to: Ir +44.2 meV. In such a sum each counts as positive where it favours this order. The model fades them out between 7 and 14 Å, and each sum is of the faded ones, though the chief couplings are given whole. In the model, parallel spins lie 71 meV per spin above this order, with the structure held.", "Cooled in UppASD, the model ends in a spiral or canted state, 2.6 meV per spin below this order. That gain is 10.5% of the cooled state's energy. In that state the Ir–Ir pairs at 5.11 Å that are opposed in this order have a mean cosine of −0.62, and the Ir–Ir pairs at 5.55 Å that are parallel in this order have a mean cosine of −0.22.", "In a classical Monte Carlo (UppASD) the cooled state orders at 89 K, against 191 K in mean field. Since that state isn't the collinear order that was calculated, neither of its temperatures is given as a value. Couplings from small turns may not hold so far from the calculated order, so they suggest only that turning some spins would lower it.", "The remaining notes are on the crystal's structure and ground state.", "Without a U, the gap in r²SCAN of a compound with moments on an open d shell can be several times too narrow."]}, "run_times": {"this_property": ["r²SCAN single point (20 atoms, 64 k-points, spin-polarised, light settings): 11 s on 16 vCPUs (AMD EPYC).", "r²SCAN single point with exchange couplings (20 atoms, 128 k-points, spin-polarised): 8.2 min on 16 vCPUs (AMD EPYC).", "UppASD, classical Heisenberg Monte Carlo temperature scan with the model's ground state (2 spins and 88 couplings per cell, supercells of some thousands of spins): 22 s on 16 vCPUs (Intel Xeon).", "Together these used 2.3 vCPU-hours."]}}